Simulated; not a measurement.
{"formula": "La2Y2Co", "space_group": "C2/m", "property": "plasma frequency and Fermi velocity", "method": {"name": "r²SCAN", "program": "The DFT code and BoltzTraP2 26.3.1", "known_error": "In our tests on 28 metals, its plasma frequencies missed the measured ones by 13% in the median and were mostly too high, most of all in the magnets Fe and FeSn, at 1.7 and 2.6 times the measured."}, "notes": ["BoltzTraP2 interpolated the bands from 1404 irreducible k-points. The sums over the Fermi surface are at 300 K, without spin–orbit coupling. The plasma frequency is Drude's, unscreened. All electrons are taken to have one mean free path λ, which isn't calculated. Correlations that make electrons heavier are left out.", "These are the figures of the magnetic order that is given, and can change much with that order.", "The remaining notes are on the crystal's structure and ground state.", "r²SCAN puts the magnetic metals Cr, Fe and Co too low in energy beside many of their compounds, so one that has been made can seem unstable, most of all where that element is among its competing phases."], "caution": "The crystal's structure or ground state is in some doubt; see the notes after the results.", "structure": {"cell": {"a": 24.334, "b": 4.103, "c": 6.194, "beta": 89.3}, "sites": [["La", "4i", 0.0532, 0, 0.2597], ["La", "4i", 0.3107, 0, 0.5582], ["Y", "4i", 0.1876, 0, 0.9585], ["Y", "4i", 0.4291, 0, 0.2332], ["Co", "4i", 0.1277, 0, 0.5901]], "relaxed_in": "r²SCAN", "starting_structure": "a calculated one from the Alexandria database"}, "values": {"plasma_frequency_eV": 2.33, "rms_fermi_velocity_1e5_m_per_s": 2.38, "resistivity_times_mean_free_path_1e-16_ohm_m2": 22.9, "lowest_plasma_frequency_eV": 1.7, "highest_plasma_frequency_eV": 2.96, "resistivity_times_mean_free_path_along_best_axis_1e-16_ohm_m2": 14.9, "resistivity_times_mean_free_path_along_worst_axis_1e-16_ohm_m2": 40.1, "spin_polarisation_of_current_percent": -1}, "ground_state": {"method": "r²SCAN", "program": "dft", "energy_above_hull_meV_per_atom": 75, "magnetic_order": "ferromagnetic"}, "notes_on_the_results": {"notes": ["The plasma frequency is 2.96 eV along b, 2.16 at 6° from c and 1.70 at 6° from the normal to the bc plane, with a root mean square of 2.33.", "The resistivity times λ is 14.9 × 10⁻¹⁶ Ω m² along b, 25.5 at 5° from c and 40.1 at 5° from the normal to the bc plane, with a harmonic mean of 22.9.", "The mean plasma frequency is 1.64 eV for the majority spin and 1.66 eV for the minority spin, which add in squares. In these sums the two spins have 0.54 and 0.60 states per eV and atom, with root-mean-square velocities of 2.42 and 2.33 × 10⁵ m/s. With one relaxation time, the current's spin polarisation is 1%, in favour of the minority spin.", "The remaining notes are on the crystal's structure and ground state.", "DFT often gives a metal weak moments that the real one lacks, so this one's may not be real."]}, "run_times": {"this_property": ["r²SCAN single point with band energies, 8 runs (10 atoms, 336 k-points, spin-polarised): from 53 s (bands at 82 k-points) to 96 s (bands at 702 k-points) on 16 vCPUs (AMD EPYC), summing to 10 min.", "BoltzTraP2, band interpolation and Boltzmann transport, 4 runs (10 atoms): from 5 s (16 bands, 82 irreducible k-points) to 12 s (17 bands, 1,404 irreducible k-points) on 4 vCPUs (AMD EPYC), summing to 27 s.", "Together these used 2.8 vCPU-hours."]}}